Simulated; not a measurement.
{"formula": "ScIrPt2", "space_group": "P4/mmm", "property": "orbital make-up of the electronic states", "method": {"name": "r²SCAN, with Löwdin's projections of the states", "program": "our DFT code", "known_error": "In our tests on 61 crystals, our DFT code and VASP agreed within 0.05 eV on a centre and 1 point on a share nine times in ten, but another choice of orbitals often changes a share by 10 to 60% of itself, and typically moves a centre by 0.1 eV, or by 0.3 for an early metal's d and 0.7 for a metal's p."}, "notes": ["Our DFT code projects the states on free atoms' orbitals, made orthogonal by Löwdin's method, and our own script averages over energy, so counts and shares are approximate.", "A shell's centre is the mean energy of the middle 80% of its filled states, over all its element's atoms, and its marks are the means around their 10% and 90% points. Its count includes its share of the bonds, so a formally empty shell has one too.", "Energies are from the Fermi level, and states are counted down to −12 eV, or −17 for Sc 3d. A shell may have gaps between its marks, so its centre is a mean and needn't be a level. Weight in a distant band can pull a mark far out, and the centre too.", "Densities of states are of both spins, and are converged to about 5%, except beside narrow peaks and in dips. Those at the Fermi level are averaged over about 0.1 eV, so beside a steep edge they take in its tail.", "The rest of the states lies in shells that aren't named, such as most elements' outer s, or in no orbital, as between the atoms. Most metals' empty p shells aren't projected on, so their neighbours' counts and shares take in part of that weight.", "The d shell of Sc is wide enough to take in part of the neighbours' states, so its weight in the filled states and at the Fermi level can be too high.", "These states are calculated without spin–orbit coupling, which would split Ir 5d and Pt 5d."], "values": {"filled_shells": {"Sc 3d": {"electrons_per_atom": 1.9, "centre_eV": -2.96, "lower_mark_eV": -5.8, "upper_mark_eV": -0.5}, "Ir 5d": {"electrons_per_atom": 8.0, "centre_eV": -2.61, "lower_mark_eV": -5.4, "upper_mark_eV": -0.7}, "Pt 5d": {"electrons_per_atom": 8.9, "centre_eV": -3.73, "lower_mark_eV": -5.7, "upper_mark_eV": -1.4}}, "states_at_the_fermi_level_per_eV_per_atom": 0.65, "mean_states_per_eV_per_atom_in_ranges_from_the_fermi_level": {"−1.5 to 0 eV": 0.9, "−0.3 to 0 eV": 0.67, "0 to 0.3 eV": 0.66, "0 to 1.5 eV": 0.33}, "shares_at_the_fermi_level_percent": {"Pt 5d": 38, "Ir 5d": 30, "Sc 3d": 13, "the rest": 19}, "states_at_the_fermi_level_per_eV_per_atom_of_its_element": {"Sc 3d": 0.33, "Ir 5d": 0.77, "Pt 5d": 0.5}}, "structure": {"cell": {"a": 3.93, "c": 4}, "sites": [["Sc", "1a", 0, 0, 0], ["Ir", "1c", 0.5, 0.5, 0], ["Pt", "2e", 0, 0.5, 0.5]], "relaxed_in": "r²SCAN", "starting_structure": "a calculated one from the Alexandria database"}, "ground_state": {"method": "r²SCAN", "program": "our DFT code", "energy_above_hull_meV_per_atom": 34, "magnetic_order": "none"}, "notes_on_the_results": {"notes": ["Within 1.5 eV of the Fermi level the density of states, per eV and atom and averaged over about 0.1 eV, is highest (1.40) at −1.30 eV. Within 1.5 eV of the Fermi level it is lowest (0.042) at +1.40 eV."]}, "run_times": {"this_property": ["Our DFT code, r²SCAN single point with density of states (4 atoms, 9×9×9 k-mesh, 17×17×17 k-mesh for the density of states): 18 s on 4 vCPUs (AMD EPYC)."]}}